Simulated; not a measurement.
{"material": "amorphous SiO₂/largely crystalline HfO₂ with an oxide layer of 75% Ca and 25% Na", "family": "dipole layers between amorphous silica and largely crystalline hafnia", "design": {"dopant": "Ca", "codopant": "Na", "share": 25}, "added_cations_1e14_per_cm2": {"Ca": 5.44, "Na": 1.81}, "method": "Learned potentials made this structure. NEP89 quenched the two films, and PET-MAD relaxed them, and then, with every mass set to 25 u, melted the middle of the stack at 5000 K, held it at 3200 K for 4.5 ps, cooled it to 1400 K in 9 ps and then to 100 K, and relaxed it. r²SCAN at 500 eV (PAW, Γ point, dipole correction) then relaxed it for up to 12 steps, towards 0.12 eV/Å. Atoms tagged 0 stayed where the potentials put them, and those tagged 2 moved as one body. The undoped stacks' and crystalline oxides' values were calculated beforehand in the DFT code, with the same PAW files. A threshold shift is the vacuum step of a blank, which is the same stack with a layer of HfO₂, less this stack's.", "check_against_measurements": "This method missed its check: for six elements, differences between mean shifts were 0.32 V off, where 0.25 was allowed and predicting no change gives 0.44. That supports a large change's direction, and not its size. The other quantities are unchecked. No measured shift was compared for Ca. No measured shift was compared for Na.", "limits": "There is no silicon channel, gate metal or fixed charge, and the layer was put at the interface by hand. The potentials have no explicit long-range electrostatics. PET-MAD's energies favour large dipoles more than r²SCAN's do, so it probably exaggerates differences between layers. The slab's free faces can set its gap. The melt's height is fixed by an assumed volume for each oxide, which the added thickness mostly repeats.", "note": "This is one small glass. Its step scatters from glass to glass by 0.6 to 1.2 V, depending on the layer, so only the mean of many is a prediction. A state's shares are as the DFT code divides it among the atoms, and another division would give other shares.", "zero_of_the_shifts": "The blank only adds HfO₂ to HfO₂, which should shift nothing, yet its vacuum step lies 0.26 ± 0.05 V from that of the stack with no layer, for an unknown cause. So the zero of these shifts is unsure by about that much, and those from the blank were mostly more negative than the measured ones.", "threshold_shift_of_all_cells_V": {"mean": -1.138, "standard_error": 0.086, "cells": 128, "mean_from_the_stack_with_no_layer": -0.874}, "r2SCAN": {"vacuum_step_hafnia_less_silica_eV": 0.454, "slab_gap_eV": 3.51, "highest_filled_state_shares": {"O": 0.94, "Si": 0.01, "Hf": 0.04, "Ca": 0.01, "Na": 0.0}, "lowest_empty_state_shares": {"O": 0.67, "Si": 0.26, "Hf": 0.0, "Ca": 0.03, "Na": 0.03}, "threshold_shift_V": -2.134, "largest_force_left_eV_per_angstrom": 0.179, "dopants": {"Ca": {"effective_coordination_number": 4.68, "oxygen_bond_angstrom": 2.347, "share_of_its_oxygens_on_Si": 0.48, "share_of_its_oxygens_on_Hf": 0.62}, "Na": {"effective_coordination_number": 5.55, "oxygen_bond_angstrom": 2.448, "share_of_its_oxygens_on_Si": 0.5, "share_of_its_oxygens_on_Hf": 0.5}}, "Si_O_Si_bridges": 44, "oxygens_on_one_Si": 8, "O_O_bonds": 0}, "structure_from_the_learned_potentials": {"cell_angstrom": [10.5, 10.5, 29.0], "elements": "O O Si O O Si O Si Si O O O Si O O O O O O O O O O Si O O O O O Si Si O Si Si O O O O Si O O O O Si Si O Si Si Si O O Si Si O Si O O O Si O O O Si O Si O O Si O O O Si O O Hf O O O Hf O Hf O O O O O O Hf O O Hf O O O O O Hf O Hf O Hf O Hf O Hf Hf O Hf Hf Hf O Hf O O Hf O O Hf O Hf O Hf O O O O O O O O Hf Hf O Hf O O O O Hf O Hf O O O O O Ca Ca Ca Ca Ca O O O Ca Na O Na O", "tags": "101110010000011110111100011001100101111000100010100000101101001000011010121221211211122112111121122211222212222121212122112212211112111222211212111111111111111", "positions_angstrom": [[8.574, 10.231, 14.014], [4.267, 9.809, 9.073], [2.979, 1.276, 12.183], [4.422, 1.993, 12.387], [10.022, 3.658, 14.198], [1.011, 0.326, 7.026], [6.202, 9.382, 7.153], [7.409, 9.744, 13.056], [4.406, 6.244, 7.495], [1.91, 1.123, 5.924], [3.037, 5.492, 7.885], [6.726, 3.792, 5.465], [10.164, 8.204, 6.913], [1.17, 6.498, 10.147], [6.074, 0.12, 13.086], [0.41, 9.707, 12.524], [6.661, 2.676, 13.79], [7.624, 4.59, 7.883], [2.282, 8.998, 10.591], [6.631, 7.041, 11.426], [1.75, 2.02, 12.828], [2.8, 1.063, 10.517], [8.337, 10.475, 8.143], [10.288, 6.881, 9.455], [7.386, 8.302, 9.192], [1.915, 4.022, 9.656], [7.988, 9.276, 11.591], [5.408, 3.419, 7.747], [9.9, 5.67, 8.449], [1.878, 9.202, 12.202], [6.031, 7.086, 12.973], [10.489, 1.35, 7.731], [3.357, 1.663, 6.451], [1.668, 5.112, 10.832], [8.288, 2.269, 6.811], [0.629, 4.691, 11.966], [3.048, 5.607, 11.557], [3.017, 5.687, 14.244], [7.798, 7.936, 10.705], [9.252, 4.658, 5.961], [2.946, 2.609, 7.732], [0.332, 9.541, 6.3], [3.04, 10.204, 12.737], [2.288, 4.052, 8.06], [7.985, 3.82, 6.493], [8.599, 2.178, 9.447], [7.819, 2.852, 10.708], [4.647, 9.438, 7.532], [2.762, 10.232, 9.628], [0.233, 6.815, 6.278], [1.908, 10.267, 8.25], [6.268, 4.406, 8.736], [8.918, 1.454, 8.05], [4.84, 5.424, 6.129], [9.733, 4.458, 12.808], [10.433, 8.205, 8.527], [1.908, 7.685, 12.887], [6.715, 3.968, 10.202], [7.622, 9.087, 7.807], [9.188, 7.121, 10.616], [4.16, 0.255, 6.679], [5.475, 5.844, 8.703], [5.986, 1.732, 12.733], [4.175, 7.852, 7.285], [10.364, 5.351, 6.916], [8.543, 8.26, 6.754], [1.026, 4.237, 7.059], [3.085, 6.545, 12.907], [6.032, 5.904, 14.033], [4.233, 2.712, 5.535], [6.863, 8.299, 13.693], [5.255, 3.833, 6.15], [8.147, 5.623, 17.62], [6.732, 0.628, 23.475], [7.164, 2.288, 19.46], [6.735, 4.127, 23.485], [1.481, 0.625, 23.475], [8.247, 0.62, 19.599], [2.777, 9.368, 23.106], [0.429, 8.954, 17.66], [6.911, 5.855, 19.389], [9.502, 2.375, 21.716], [3.242, 9.68, 18.361], [0.568, 2.942, 17.59], [5.646, 0.639, 19.863], [9.174, 7.627, 23.527], [6.78, 5.874, 21.523], [4.443, 3.966, 18.162], [5.265, 5.934, 18.098], [6.777, 9.377, 21.518], [1.486, 5.85, 19.395], [0.269, 4.102, 19.889], [5.786, 9.332, 18.047], [5.638, 7.626, 19.921], [6.781, 2.384, 21.521], [8.342, 2.596, 17.634], [9.434, 4.142, 18.252], [1.529, 5.871, 21.523], [2.779, 2.371, 23.109], [6.733, 7.628, 23.476], [7.26, 9.388, 19.415], [5.591, 4.136, 19.887], [8.028, 9.374, 23.101], [4.249, 9.37, 21.716], [0.115, 0.625, 22.001], [8.03, 2.373, 23.105], [4.739, 7.646, 16.208], [8.029, 5.874, 23.108], [2.778, 5.869, 23.11], [0.114, 7.624, 22.002], [3.922, 7.621, 23.533], [4.657, 0.62, 17.979], [3.927, 4.12, 23.535], [5.714, 4.279, 16.225], [5.363, 7.622, 22.005], [8.124, 4.139, 19.775], [4.252, 5.872, 21.722], [9.406, 7.608, 17.62], [1.481, 7.621, 23.478], [0.118, 4.125, 22.006], [2.806, 4.29, 19.424], [1.495, 9.204, 19.266], [9.174, 0.622, 23.526], [9.5, 9.375, 21.71], [0.324, 7.558, 19.906], [3.922, 0.616, 23.528], [1.532, 2.381, 21.522], [0.302, 5.752, 17.721], [3.234, 2.111, 18.154], [0.829, 0.641, 19.669], [4.457, 7.838, 18.244], [5.368, 4.124, 22.009], [2.742, 7.352, 19.127], [1.609, 2.519, 19.259], [3.154, 4.891, 16.798], [4.254, 2.374, 21.722], [1.527, 9.372, 21.519], [9.177, 4.122, 23.529], [5.363, 0.622, 22.003], [8.154, 7.516, 19.394], [4.562, 5.742, 15.65], [1.484, 4.124, 23.483], [5.362, 0.539, 16.163], [9.502, 5.874, 21.719], [4.456, 7.42, 12.678], [6.918, 1.703, 11.36], [7.953, 5.377, 15.199], [10.207, 1.33, 13.182], [1.304, 4.285, 15.775], [9.845, 7.964, 13.714], [6.596, 9.185, 15.948], [9.095, 7.307, 15.689], [8.245, 9.272, 17.545], [9.023, 5.843, 13.17], [6.696, 2.294, 15.944], [9.692, 0.604, 17.779], [5.758, 2.388, 18.02], [4.394, 7.477, 10.323], [8.907, 3.42, 11.769]]}, "structure_after_r2SCAN": {"cell_angstrom": [10.5, 10.5, 29.0], "elements": "O O Si O O Si O Si Si O O O Si O O O O O O O O O O Si O O O O O Si Si O Si Si O O O O Si O O O O Si Si O Si Si Si O O Si Si O Si O O O Si O O O Si O Si O O Si O O O Si O O Hf O O O Hf O Hf O O O O O O Hf O O Hf O O O O O Hf O Hf O Hf O Hf O Hf Hf O Hf Hf Hf O Hf O O Hf O O Hf O Hf O Hf O O O O O O O O Hf Hf O Hf O O O O Hf O Hf O O O O O Ca Ca Ca Ca Ca O O O Ca Na O Na O", "tags": "101110010000011110111100011001100101111000100010100000101101001000011010121221211211122112111121122211222212222121212122112212211112111222211212111111111111111", "positions_angstrom": [[8.467, 10.05, 14.076], [4.267, 9.809, 9.073], [2.949, 1.07, 12.331], [4.394, 1.788, 12.484], [10.024, 3.354, 14.084], [1.011, 0.326, 7.026], [6.202, 9.382, 7.153], [7.372, 9.513, 13.056], [4.406, 6.244, 7.495], [1.91, 1.123, 5.924], [3.037, 5.492, 7.885], [6.726, 3.792, 5.465], [10.164, 8.204, 6.913], [1.134, 6.431, 10.189], [6.008, -0.218, 12.758], [0.414, 9.477, 12.528], [6.896, 2.15, 13.587], [7.624, 4.59, 7.883], [2.306, 8.874, 10.579], [6.62, 6.943, 11.328], [1.772, 1.777, 13.139], [2.692, 0.939, 10.648], [8.337, 10.475, 8.143], [10.288, 6.881, 9.455], [7.386, 8.302, 9.192], [1.917, 3.97, 9.625], [8.075, 9.146, 11.614], [5.408, 3.419, 7.747], [9.9, 5.67, 8.449], [1.889, 8.978, 12.216], [6.07, 6.832, 12.9], [10.489, 1.35, 7.731], [3.357, 1.663, 6.451], [1.67, 5.027, 10.82], [8.288, 2.269, 6.811], [0.672, 4.396, 11.884], [3.061, 5.476, 11.522], [3.158, 5.355, 14.195], [7.797, 7.865, 10.684], [9.252, 4.658, 5.961], [2.946, 2.609, 7.732], [0.332, 9.541, 6.3], [3.031, 9.982, 12.783], [2.288, 4.052, 8.06], [7.985, 3.82, 6.493], [8.599, 2.178, 9.447], [7.723, 2.759, 10.68], [4.647, 9.438, 7.532], [2.74, 10.166, 9.66], [0.233, 6.815, 6.278], [1.908, 10.267, 8.25], [6.268, 4.406, 8.736], [8.918, 1.454, 8.05], [4.84, 5.424, 6.129], [9.776, 4.211, 12.72], [10.433, 8.205, 8.527], [1.965, 7.464, 12.898], [6.703, 3.965, 10.2], [7.622, 9.087, 7.807], [9.174, 7.047, 10.586], [4.16, 0.255, 6.679], [5.475, 5.844, 8.703], [5.977, 1.414, 12.561], [4.175, 7.852, 7.285], [10.364, 5.351, 6.916], [8.543, 8.26, 6.754], [1.026, 4.237, 7.059], [3.161, 6.32, 12.943], [6.159, 5.522, 13.765], [4.233, 2.712, 5.535], [6.922, 8.025, 13.631], [5.255, 3.833, 6.15], [8.356, 5.006, 17.471], [6.896, -0.085, 23.299], [7.313, 1.65, 19.272], [6.899, 3.415, 23.309], [1.645, -0.087, 23.299], [8.435, 0.028, 19.522], [2.941, 8.656, 22.93], [0.683, 8.228, 17.449], [7.059, 5.158, 19.198], [9.666, 1.663, 21.54], [3.464, 8.955, 18.151], [0.756, 2.228, 17.372], [5.842, -0.025, 19.659], [9.338, 6.915, 23.351], [6.944, 5.162, 21.347], [4.505, 3.212, 18.086], [5.358, 5.138, 17.831], [6.941, 8.665, 21.342], [1.601, 5.176, 19.232], [0.406, 3.393, 19.689], [6.018, 8.632, 17.935], [5.739, 6.819, 19.732], [6.945, 1.671, 21.345], [8.52, 1.903, 17.46], [9.615, 3.465, 18.029], [1.693, 5.159, 21.347], [2.943, 1.659, 22.933], [6.897, 6.916, 23.3], [7.478, 8.788, 19.309], [5.764, 3.428, 19.723], [8.192, 8.662, 22.926], [4.413, 8.658, 21.54], [0.279, -0.087, 21.826], [8.194, 1.661, 22.93], [5.063, 6.957, 16.066], [8.193, 5.162, 22.932], [2.942, 5.157, 22.935], [0.278, 6.912, 21.826], [4.086, 6.909, 23.357], [4.88, -0.091, 17.779], [4.091, 3.407, 23.359], [6.325, 3.8, 15.772], [5.527, 6.909, 21.829], [8.293, 3.472, 19.559], [4.416, 5.159, 21.546], [9.58, 6.96, 17.564], [1.645, 6.909, 23.302], [0.282, 3.412, 21.83], [2.91, 3.598, 19.236], [1.711, 8.492, 19.057], [9.338, -0.091, 23.35], [9.664, 8.663, 21.534], [0.468, 6.88, 19.701], [4.086, -0.096, 23.353], [1.696, 1.669, 21.346], [0.478, 5.088, 17.539], [3.403, 1.332, 18.116], [1.005, -0.089, 19.468], [4.65, 7.144, 18.052], [5.532, 3.411, 21.833], [2.894, 6.61, 18.85], [1.728, 1.791, 19.086], [3.55, 3.789, 16.37], [4.418, 1.662, 21.546], [1.691, 8.66, 21.343], [9.341, 3.41, 23.353], [5.527, -0.091, 21.827], [8.276, 6.845, 19.256], [4.896, 5.032, 15.509], [1.648, 3.412, 23.308], [5.651, -0.17, 15.993], [9.666, 5.162, 21.543], [4.502, 7.229, 12.687], [6.711, 1.593, 11.09], [8.134, 4.913, 15.058], [10.086, 1.072, 13.165], [1.634, 3.35, 15.359], [9.887, 7.672, 13.737], [6.981, 8.489, 15.934], [9.037, 6.94, 15.631], [8.554, 8.71, 17.562], [9.151, 5.63, 13.06], [6.946, 1.66, 15.741], [9.896, 0.001, 17.672], [5.904, 1.758, 17.775], [4.399, 7.469, 10.38], [8.841, 3.229, 11.744]]}, "run_times": ["melt and quench of 2 cells with the learned potential PET-MAD, 64 runs (159 atoms): 2,047 to 5,089 s each on 4 vCPUs (AMD EPYC, Intel Xeon).", "r²SCAN relaxation, 128 runs (159 atoms): 94 to 1,174 s each on 16 vCPUs (AMD EPYC, Intel Xeon).", "HSE06 single point, 4 runs (159 atoms): 416 to 817 s each on 16 vCPUs (AMD EPYC, Intel Xeon)."]}